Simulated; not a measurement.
{"material": "amorphous Al₀.₈B₀.₂O₁.₅ on monolayer MoS₂", "family": "amorphous insulators on monolayer channels", "design": {"channel": "MoS2", "host": "Al", "guest": "B", "share": 0.2, "nitrogen": 0}, "what": "one cell of amorphous Al₀.₈B₀.₂O₁.₅", "formula": "Al40B10O75", "method": "Quenched from the melt with the learned potential PET-MAD, which also gave the vibrations, and relaxed with its cell in r²SCAN (our DFT code). The gap with vibrations is from one snapshot, so its difference from the gap at rest is noisy. A gap is at Γ. It passes over one filled level for every 20 anions, and up to as many empty ones that are spread over fewer than ten atoms. Our DFT code is version 0.2.0, and VASP is version 6.6.1, in our patched build r10. PET-MAD gives forces in two ways, as the gradient of its energy and by a quicker direct prediction, which needn't agree with it. This cell was quenched with the gradient, and the glasses in the method's own check against measurements with the direct forces. The optical permittivity is from r²SCAN in VASP.", "check_against_measurements": {"summary": "This method failed its check, against 20 barriers for holes by photoemission on MoS₂ and WS₂ of one or more layers. A change of insulator was 1.31 eV off (root mean square), where 0.5 was allowed and predicting no change gives 1.28. The values were 1.0 eV off, and the worst, one each of TiO₂ and ZnO, 2.5 eV. Three changes of channel on silica were 0.95 eV off, against 0.57. Six conduction edges by internal photoemission were from 0.4 eV too low to 1.4 eV too high. These figures are from before hydrogen was tethered to the anions in the melt. The channel's gap, which the barrier for electrons subtracts, is unchecked, as are the density, the permittivity and the bonds.", "properties": {}}, "caveats": ["By our own rule, a cell is partly crystallised if its cations' strongest Bragg peak is over half a perfect crystal's. Glassy ones have 0.15 to 0.4 of it, and some lie between.", "The hybrid's gaps of these glasses can miss those of real films by about 2 eV either way. Silica's is 9.9 eV against a measured 8.9 (Afanas'ev and Stesmans, 2000)."], "quench_ps": 13.8, "partly_crystallised": false, "density_g_cm3": 2.652, "optical_permittivity_zz": 2.513, "gap_ev": {"r2scan": 4.617, "hse06": 5.707, "dielectric_dependent_pbe0": 7.938, "dielectric_dependent_pbe0_with_vibrations": 7.348}, "cations": {"Al": {"anions_around": 4.45, "median_bond_angstrom": 1.811}, "B": {"anions_around": 3.1, "median_bond_angstrom": 1.384}}, "largest_force_left_ev_angstrom": 0.045, "structure_from_learned_potential": {"lattice_angstrom": [[11.436, 0.0, 0.0], [0.0, 11.436, 0.0], [0.0, 0.0, 11.436]], "sites_fractional": [["O", 0.2296, 0.5676, 0.5551], ["O", 0.8475, 0.7211, 0.0523], ["O", 0.157, 0.208, 0.3349], ["O", 0.6434, 0.9457, 0.1561], ["Al", 0.4357, 0.2645, 0.4405], ["O", 0.0994, 0.3665, 0.5291], ["Al", 0.0892, 0.6331, 0.7686], ["O", 0.2244, 0.9556, 0.7047], ["Al", 0.4275, 0.2809, 0.7181], ["O", 0.1235, 0.769, 0.4592], ["O", 0.5564, 0.7646, 0.2861], ["O", 0.8882, 0.5486, 0.2865], ["Al", 0.2956, 0.6095, 0.9365], ["O", 0.8885, 0.1265, 0.734], ["Al", 0.4134, 0.8186, 0.2611], ["O", 0.3796, 0.1099, 0.232], ["Al", 0.9491, 0.8047, 0.9648], ["Al", 0.524, 0.4911, 0.0541], ["Al", 0.2884, 0.819, 0.7536], ["Al", 0.1483, 0.2805, 0.206], ["B", 0.361, 0.2523, 0.9415], ["B", 0.7394, 0.3777, 0.9792], ["Al", 0.6509, 0.298, 0.2204], ["Al", 0.4181, 0.2703, 0.19], ["O", 0.0741, 0.0818, 0.8515], ["Al", 0.0815, 0.2238, 0.4625], ["B", 0.1213, 0.6793, 0.0958], ["O", 0.8977, 0.1822, 0.2256], ["Al", 0.0431, 0.0739, 0.6985], ["O", 0.8661, 0.4661, 0.5078], ["O", 0.9315, 0.2264, 0.4281], ["Al", 0.5483, 0.903, 0.0304], ["O", 0.6301, 0.6038, 0.1012], ["O", 0.1321, 0.1457, 0.5938], ["B", 0.7082, 0.0176, 0.4411], ["O", 0.285, 0.3619, 0.1874], ["Al", 0.8522, 0.6218, 0.7453], ["Al", 0.2137, 0.8709, 0.3708], ["O", 0.5342, 0.3604, 0.1341], ["O", 0.2415, 0.2672, 0.9063], ["O", 0.2931, 0.3638, 0.6921], ["O", 0.5213, 0.2665, 0.3169], ["Al", 0.7023, 0.8203, 0.5955], ["Al", 0.1866, 0.3792, 0.8052], ["O", 0.4061, 0.5152, 0.9651], ["O", 0.0288, 0.3816, 0.183], ["O", 0.0446, 0.3323, 0.7737], ["O", 0.6832, 0.3766, 0.5433], ["O", 0.8573, 0.3341, 0.6598], ["O", 0.3067, 0.7484, 0.8855], ["O", 0.6243, 0.8034, 0.957], ["Al", 0.3732, 0.0393, 0.0775], ["B", 0.8717, 0.236, 0.3273], ["O", 0.5665, 0.3979, 0.7216], ["O", 0.4474, 0.2712, 0.8701], ["O", 0.3681, 0.7684, 0.6317], ["O", 0.3746, 0.94, 0.3483], ["O", 0.8288, 0.7426, 0.6497], ["O", 0.6331, 0.4306, 0.954], ["B", 0.3738, 0.0589, 0.3428], ["O", 0.7535, 0.9395, 0.676], ["Al", 0.8783, 0.6818, 0.2005], ["Al", 0.9001, 0.2736, 0.8048], ["B", 0.4749, 0.8089, 0.6604], ["O", 0.5733, 0.7561, 0.6218], ["Al", 0.7403, 0.0906, 0.6717], ["O", 0.3719, 0.1202, 0.4476], ["O", 0.7748, 0.3188, 0.3207], ["Al", 0.6783, 0.472, 0.8073], ["O", 0.001, 0.9343, 0.6418], ["O", 0.1831, 0.5325, 0.8486], ["O", 0.6209, 0.125, 0.756], ["O", 0.4734, 0.9039, 0.7381], ["O", 0.9646, 0.7011, 0.8429], ["O", 0.0336, 0.647, 0.1705], ["O", 0.901, 0.1929, 0.9543], ["B", 0.7859, 0.4231, 0.5986], ["O", 0.8048, 0.7777, 0.2821], ["Al", 0.2147, 0.6475, 0.4316], ["Al", 0.1228, 0.9249, 0.0967], ["Al", 0.1586, 0.1447, 0.9628], ["Al", 0.706, 0.6852, 0.9905], ["O", 0.3324, 0.3699, 0.439], ["O", 0.798, 0.3732, 0.8723], ["O", 0.7194, 0.1019, 0.5174], ["Al", 0.1326, 0.8604, 0.5918], ["Al", 0.929, 0.2604, 0.0986], ["O", 0.8855, 0.9107, 0.8648], ["Al", 0.2469, 0.4205, 0.5492], ["O", 0.6516, 0.1556, 0.1579], ["O", 0.6539, 0.5249, 0.3364], ["Al", 0.2761, 0.0608, 0.5965], ["O", 0.088, 0.2066, 0.0815], ["O", 0.4768, 0.0184, 0.9523], ["O", 0.1745, 0.5406, 0.3153], ["Al", 0.4946, 0.046, 0.7909], ["Al", 0.7854, 0.4674, 0.376], ["O", 0.7402, 0.6097, 0.8611], ["Al", 0.6836, 0.8588, 0.296], ["O", 0.7557, 0.5148, 0.6787], ["O", 0.4344, 0.5645, 0.2032], ["B", 0.5899, 0.3585, 0.6105], ["O", 0.1568, 0.9032, 0.2369], ["O", 0.9829, 0.9559, 0.0428], ["B", 0.67, 0.0536, 0.205], ["O", 0.6892, 0.8963, 0.457], ["Al", 0.574, 0.613, 0.2486], ["O", 0.1008, 0.7763, 0.0284], ["O", 0.9869, 0.5488, 0.6922], ["O", 0.1497, 0.7532, 0.704], ["Al", 0.2906, 0.5178, 0.2088], ["O", 0.7145, 0.0294, 0.3179], ["O", 0.419, 0.8891, 0.1222], ["Al", 0.9367, 0.0459, 0.923], ["Al", 0.9838, 0.4154, 0.6156], ["O", 0.5029, 0.2825, 0.5768], ["O", 0.2076, 0.9615, 0.4938], ["O", 0.3825, 0.1274, 0.7003], ["Al", 0.8841, 0.8709, 0.7176], ["O", 0.7825, 0.3462, 0.0846], ["O", 0.2268, 0.0199, 0.0273], ["O", 0.2201, 0.6107, 0.0866], ["O", 0.3713, 0.2008, 0.0497], ["O", 0.3049, 0.7357, 0.3337], ["Al", 0.0339, 0.513, 0.2558]]}, "structure_after_r2scan": {"lattice_angstrom": [[11.503, -0.037, -0.354], [-0.037, 11.309, 0.168], [-0.354, 0.168, 11.506]], "sites_fractional": [["O", 0.2181, 0.5647, 0.5607], ["O", 0.8487, 0.7242, 0.0454], ["O", 0.1649, 0.2099, 0.3525], ["O", 0.6382, 0.9654, 0.1647], ["Al", 0.4226, 0.2654, 0.4453], ["O", 0.0891, 0.3654, 0.5259], ["Al", 0.0861, 0.6305, 0.7681], ["O", 0.2296, 0.9557, 0.7055], ["Al", 0.4254, 0.2762, 0.7216], ["O", 0.1157, 0.7624, 0.4434], ["O", 0.5742, 0.7605, 0.2843], ["O", 0.896, 0.5554, 0.2817], ["Al", 0.2927, 0.6049, 0.9402], ["O", 0.8484, 0.1278, 0.7731], ["Al", 0.4197, 0.7971, 0.2662], ["O", 0.3804, 0.108, 0.2359], ["Al", 0.952, 0.8012, 0.9549], ["Al", 0.5394, 0.4778, 0.0298], ["Al", 0.288, 0.8133, 0.7518], ["Al", 0.1625, 0.2839, 0.2235], ["B", 0.3523, 0.2511, 0.9448], ["B", 0.7636, 0.3767, 0.9722], ["Al", 0.6357, 0.3237, 0.2552], ["Al", 0.4212, 0.2704, 0.1892], ["O", 0.0742, 0.0789, 0.8395], ["Al", 0.08, 0.2187, 0.4674], ["B", 0.1236, 0.6826, 0.0927], ["O", 0.9004, 0.1795, 0.2217], ["Al", 0.1031, 0.0418, 0.7014], ["O", 0.8555, 0.4701, 0.5047], ["O", 0.9325, 0.2047, 0.4277], ["Al", 0.5428, 0.907, 0.0422], ["O", 0.625, 0.6022, 0.0867], ["O", 0.1486, 0.1403, 0.5913], ["B", 0.7026, 0.0237, 0.4479], ["O", 0.294, 0.3673, 0.1961], ["Al", 0.8528, 0.6225, 0.7425], ["Al", 0.2202, 0.8671, 0.3663], ["O", 0.5295, 0.3756, 0.1421], ["O", 0.2314, 0.267, 0.9116], ["O", 0.2898, 0.3601, 0.6939], ["O", 0.5082, 0.2785, 0.3291], ["Al", 0.6933, 0.8201, 0.5954], ["Al", 0.1879, 0.3772, 0.8015], ["O", 0.4075, 0.5132, 0.9662], ["O", 0.0396, 0.3821, 0.1912], ["O", 0.0456, 0.3354, 0.7593], ["O", 0.6709, 0.3775, 0.5441], ["O", 0.8539, 0.331, 0.6529], ["O", 0.3006, 0.7448, 0.8863], ["O", 0.6253, 0.8179, 0.9685], ["Al", 0.3632, 0.0366, 0.0805], ["B", 0.8755, 0.2258, 0.3232], ["O", 0.5666, 0.3955, 0.7233], ["O", 0.4347, 0.2734, 0.8737], ["O", 0.3585, 0.7583, 0.6315], ["O", 0.3848, 0.9308, 0.35], ["O", 0.8268, 0.7458, 0.6427], ["O", 0.6493, 0.4193, 0.9494], ["B", 0.3802, 0.0505, 0.3439], ["O", 0.7459, 0.939, 0.676], ["Al", 0.8871, 0.6948, 0.1958], ["Al", 0.9058, 0.2753, 0.7995], ["B", 0.4645, 0.803, 0.6622], ["O", 0.5634, 0.7616, 0.6215], ["Al", 0.7183, 0.0896, 0.685], ["O", 0.3755, 0.1115, 0.4492], ["O", 0.7843, 0.3157, 0.3201], ["Al", 0.6833, 0.4714, 0.802], ["O", 0.006, 0.9376, 0.6272], ["O", 0.1833, 0.528, 0.8475], ["O", 0.6016, 0.1157, 0.7644], ["O", 0.4582, 0.8914, 0.7459], ["O", 0.9677, 0.6848, 0.8482], ["O", 0.0388, 0.6529, 0.1676], ["O", 0.9551, 0.2048, 0.9523], ["B", 0.7791, 0.4232, 0.5941], ["O", 0.8151, 0.7897, 0.2739], ["Al", 0.2143, 0.6436, 0.4342], ["Al", 0.1155, 0.9325, 0.0936], ["Al", 0.1302, 0.1552, 0.9682], ["Al", 0.7037, 0.6919, 0.9824], ["O", 0.3252, 0.3752, 0.4481], ["O", 0.8083, 0.3747, 0.8625], ["O", 0.699, 0.1041, 0.5275], ["Al", 0.1221, 0.8458, 0.5722], ["Al", 0.9509, 0.263, 0.1046], ["O", 0.9016, 0.9024, 0.8442], ["Al", 0.2377, 0.4173, 0.5519], ["O", 0.6347, 0.1805, 0.1811], ["O", 0.6573, 0.4946, 0.3052], ["Al", 0.2871, 0.0571, 0.5831], ["O", 0.1059, 0.2033, 0.107], ["O", 0.4617, 0.0155, 0.9563], ["O", 0.1809, 0.5411, 0.3157], ["Al", 0.4797, 0.0356, 0.799], ["Al", 0.7992, 0.4665, 0.3623], ["O", 0.733, 0.6165, 0.8534], ["Al", 0.6932, 0.8668, 0.2959], ["O", 0.7551, 0.5151, 0.6749], ["O", 0.4246, 0.6043, 0.2212], ["B", 0.5836, 0.357, 0.613], ["O", 0.157, 0.9047, 0.2332], ["O", 0.9767, 0.9624, 0.0288], ["B", 0.6624, 0.0737, 0.2178], ["O", 0.6904, 0.8975, 0.4565], ["Al", 0.5769, 0.61, 0.2329], ["O", 0.1023, 0.7824, 0.0251], ["O", 0.9825, 0.552, 0.6844], ["O", 0.1432, 0.7524, 0.6979], ["Al", 0.2953, 0.5242, 0.2151], ["O", 0.7188, 0.0424, 0.3281], ["O", 0.4176, 0.8844, 0.1298], ["Al", 0.9308, 0.0496, 0.8963], ["Al", 0.9807, 0.4145, 0.6147], ["O", 0.4957, 0.279, 0.5824], ["O", 0.2141, 0.9479, 0.4936], ["O", 0.3784, 0.1229, 0.7], ["Al", 0.886, 0.8802, 0.6974], ["O", 0.8212, 0.3542, 0.0723], ["O", 0.2166, 0.026, 0.0249], ["O", 0.2181, 0.6088, 0.0849], ["O", 0.374, 0.2017, 0.054], ["O", 0.3072, 0.7346, 0.3501], ["Al", 0.0397, 0.5168, 0.2533]]}, "run_times": ["r²SCAN and HSE06 on the channel in our DFT code, 2 runs (3 to 12 atoms): 8 to 30 s each on 16 vCPUs (AMD EPYC, Intel Xeon).", "melt and quench of the film with PET-MAD, 16 runs (152 atoms): 932 to 2,640 s each on 4 vCPUs (AMD EPYC, Intel Xeon).", "relaxation of the sheet on the film with PET-MAD and D3, 16 runs (188 atoms): 267 to 714 s each on 4 vCPUs (AMD EPYC, Intel Xeon).", "r²SCAN+rVV10 relaxation of the stack in our DFT code, 16 runs (188 atoms): 43 to 129 s each on 16 vCPUs (AMD EPYC, Intel Xeon).", "melt, quench and vibrations of the glass with PET-MAD, on its energy's gradient, 6 runs (125 atoms): 3,114 to 3,451 s each on 4 vCPUs (Intel Xeon).", "r²SCAN relaxation of the glass in our DFT code, 6 runs (125 atoms): 137 to 640 s each on 16 vCPUs (AMD EPYC, Intel Xeon).", "levels of the glass in our DFT code, once with HSE06 and twice with dielectric-dependent PBE0, 6 runs (125 atoms): 153 to 411 s each on 16 vCPUs (AMD EPYC, Intel Xeon)."]}